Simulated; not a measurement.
{"formula": "Ca0.1Sr0.9MoO4", "space_group": "I4_1/a", "property": "random alloy", "of": {"alloy": "Ca1-xSrxMoO4", "x": 0.9}, "method": {"name": "r²SCAN on a special quasirandom cell of 120 atoms, at 0 K and without the entropy of mixing; the gap is HSE06's without spin–orbit coupling, self-consistent on one k-point, plus what a dense mesh adds in the end members, and with degenerate band edges averaged", "program": "The DFT code, and icet 4.0 for the arrangement"}, "notes": ["A point with no name holds a band edge of an end member, and in the alloy may lie on a valley's slope.", "In our tests two codes' mixing energies differed by up to 1.3 meV per atom, which here would be 0.09 eV in the interaction parameter.", "The cell holds only 2 Ca atoms, so it is a rough stand-in for a random alloy, above all for the bowing.", "The distances are means over each shared site's 8 nearest atoms.", "The formation energy is relative to fcc Sr (ferromagnetic in r²SCAN, unlike the real metal; the moments lower that metal by about 8 meV per Sr atom), fcc Ca, bcc Mo and O₂ molecules.", "Coordinates of k are in the reciprocal axes of the conventional cell."], "values": {"band_gap_eV": 5.2, "band_gap_with_spin_orbit_eV": 5.2, "gap_type": "direct", "valence_top_at": "Γ", "conduction_bottom_at": "Γ", "gaps_to_the_conduction_edge_at_other_points_eV": {"near k = (0.35, 0.54, 0)": 5.52}, "bowing_at_this_x_eV": 0.09, "end_members_gaps_in_this_structure_eV": {"CaMoO4": 4.88, "SrMoO4": 5.25}, "mixing_energy_meV_per_atom": 2.0, "interaction_parameter_eV_per_shared_site": 0.134, "formation_energy_eV_per_atom": -2.768, "density_g_per_cm3": 4.65, "volume_Å3_per_atom": 14.46, "volume_above_vegards_law_percent": 0.1, "mean_nearest_neighbour_distances_Å": {"Ca–O": 2.51, "Sr–O": 2.59}}, "structure": {"origin_choice": 2, "cell": {"a": 5.393, "c": 11.927}, "sites": [[{"Ca": 0.1, "Sr": 0.9}, "4a", 0, 0.25, 0.125], ["Mo", "4b", 0, 0.25, 0.625], ["O", "16f", 0.139, 0.0131, 0.7068]], "relaxed_in": "r²SCAN", "starting_structure": "one between the relaxed CaMoO4 and SrMoO4, both begun in the structure of CaMoO4, which is a measured one from the Crystallography Open Database"}, "ground_state": {"method": "r²SCAN", "program": "dft", "energy_above_hull_meV_per_atom": 2}, "notes_on_the_results": {"notes": ["The structure is the supercell's average, in CaMoO4's symmetry, and the atoms lie up to 0.10 Å from its sites. A learned potential took the relaxation's first steps, and DFT finished it."], "on_the_method": {"known_error": "In our tests on 35 oxides of early transition metals to which it gave over 4 eV, HSE06's gap was always wider than the measured one, mostly an edge of absorption, by 1.0 eV on average."}}, "run_times": {"this_property": ["r²SCAN single point, 2 runs (12 atoms): 5 s (75 k-points, spin-polarised) and 6 s (245 k-points) on 4 vCPUs.", "r²SCAN relaxation (12 atoms, 75 k-points, 5 steps): 3 s on one H100 GPU.", "r²SCAN single point with band energies, 2 runs (12 atoms, 75 k-points): 3 s (bands at 3 k-points) and 7 s (bands at 80 k-points) on 4 vCPUs (AMD EPYC).", "The learned potential PET-MAD, first guess at the structure, which DFT may not use (12 atoms): 15 s on 4 vCPUs (AMD EPYC).", "r²SCAN single point, 4 runs (12 atoms): from 9 s (75 k-points, spin-polarised) to 10 s (200 k-points) on 4 vCPUs (AMD EPYC), summing to 37 s.", "r²SCAN relaxation (12 atoms, 75 k-points, 5 steps): 10 s on 4 vCPUs (AMD EPYC).", "r²SCAN relaxation (120 atoms, 2×2×2 k-mesh, 4 steps): 62 s on 16 vCPUs (AMD EPYC).", "r²SCAN single point with band energies, 4 runs (12 atoms): from 5 s (10 k-points, bands at 2 k-points) to 10 s (75 k-points, bands at 49 k-points) on 4 vCPUs (AMD EPYC), summing to 26 s.", "r²SCAN single point with band energies (120 atoms, 1 k-point, bands at 5 k-points): 41 s on 16 vCPUs (AMD EPYC).", "The learned potential PET-MAD, relaxations of the shaken end members, with the choice of their supercell (120 atoms): 78 s on 4 vCPUs (AMD EPYC).", "HSE06 single point with band energies, 4 runs (12 atoms, bands at 2 k-points): from 11 s (32 k-points) to 16 s (10 k-points) on 16 vCPUs (AMD EPYC), summing to 53 s.", "icet and the learned potential PET-MAD, search for a special quasirandom structure, and its relaxation to start DFT from (120 atoms): 51 s on 4 vCPUs (AMD EPYC).", "r²SCAN+SOC single point with band energies, 2 runs (12 atoms, 10 k-points, bands at 2 k-points): 11 to 12 s each on 4 vCPUs (AMD EPYC).", "HSE06 single point with unfolded bands (120 atoms, 1 k-point, bands at 2 k-points): 35 min on 16 vCPUs (AMD EPYC).", "Together these used 10 vCPU-hours and 3 s of an H100.", "Its runs, timed or not, include those on its pure end members."]}}